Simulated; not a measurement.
{"formula": "NdZnPO", "space_group": "R-3m", "property": "electric field gradients and quadrupole couplings", "method": {"name": "r²SCAN", "program": "our DFT code", "known_error": "In our tests on 74 crystals, 83 quadrupole couplings of various elements lay typically 10% from the measured ones, and within 25% four times in five, though small ones can be far off."}, "notes": ["The gradients are for atoms at rest. Vzz is the tensor's principal value of largest size. A coupling is the size of eQVzz/h, for the isotope's tabulated quadrupole moment Q (Stone, IAEA, INDC(NDS)-0833, 2021).", "Any hyperfine field from the 4f moments of Nd is left out.", "The remaining notes are on the crystal's structure and ground state.", "Nd is calculated as trivalent, with its 4f electrons held in the core, so their moment and levels are left out. Its PAW file is pslibrary's, regenerated with an added f projector that was set by agreement with VASP.", "The gap in r²SCAN is typically 20 to 30% too narrow, by our tests."], "caution": "The crystal's structure or ground state is in some doubt; see the notes after the results.", "values": {"sites": {"Nd": {"Vzz_1e21_V_per_m2": null}, "Zn": {"Vzz_1e21_V_per_m2": 2.66, "asymmetry": 0.0, "Vzz_axis": "along c (towards a neighbouring P)", "isotope": "67Zn", "quadrupole_coupling_size_MHz": 7.84, "highest_NQR_line_MHz": 2.35}, "P": {"Vzz_1e21_V_per_m2": -0.46, "asymmetry": 0.0}, "O": {"Vzz_1e21_V_per_m2": -1.25, "asymmetry": 0.0, "isotope": "17O", "quadrupole_coupling_size_MHz": 0.773, "highest_NQR_line_MHz": 0.232}}}, "structure": {"cell": {"a": 3.979, "c": 31.129}, "sites": [["Nd", "6c", 0, 0, 0.1186], ["Zn", "6c", 0, 0, 0.3039], ["P", "6c", 0, 0, 0.3853], ["O", "6c", 0, 0, 0.1949]], "relaxed_in": "r²SCAN", "starting_structure": "a calculated one from the Materials Project"}, "ground_state": {"method": "r²SCAN", "program": "our DFT code", "energy_above_hull_meV_per_atom": 0, "magnetic_order_without_4f_moments": "none"}, "notes_on_the_results": {"notes": ["In 10²¹ V/m², Vzz comes out as +1.54 (asymmetry 0.00) at Nd. That isn't given as a value, since the 4f electrons are frozen as a round shell, which leaves out their own gradient.", "The remaining notes are on the crystal's structure and ground state.", "Learned potentials relaxed some other structures of this formula and put them higher, and DFT didn't calculate them, so one may still be lower."]}, "run_times": {"this_property": ["Our DFT code, r²SCAN single point with electric field gradients (8 atoms, 338 k-points): 8 s on 4 vCPUs (AMD EPYC)."]}}